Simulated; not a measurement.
{"formula": "Cs2VI4Br2", "space_group": "P-1", "property": "effective masses", "method": {"name": "r²SCAN+U+rVV10 without spin–orbit coupling or phonons, as the bare bands' conductivity masses, averaged over each edge's carriers at 300 K", "program": "The DFT code and BoltzTraP2 26.3.1"}, "notes": ["A carrier's mass is the harmonic mean over directions.", "The distance to the next band is the least at one k-point, among the states within 0.1 eV of the edge.", "A density-of-states mass is that of one band with both spins which would hold as many carriers.", "The moments are held in their order, which a real crystal may have lost at 300 K. Another order, even of nearly the same energy, can halve or double a heavy mass.", "These masses can depend strongly on the U, and with the same U two codes differed by a quarter in one of our tests. Real carriers in such a crystal may hop as small polarons, which are left out.", "Coordinates of k are in the reciprocal axes of the conventional cell.", "The remaining notes are on the crystal's structure and ground state.", "The crystal's structure is within 0.1 Å of space group C2/m.", "The ground state's two gaps alone don't show whether spin–orbit coupling has inverted the bands.", "In our tests on five chlorides and bromides, the gap in r²SCAN with a U was up to 1.5 eV too narrow.", "With spin–orbit coupling a gap in r²SCAN+U+rVV10 is usually too narrow, unless the bands are inverted, so it needn't be nearer the real one than the gap without.", "r²SCAN+U+rVV10 can choose the wrong magnetic order, or give one to a crystal that really has none.", "A U can give moments to a compound with one d electron that really has none, as it does the metal SrVO₃, and VO₂, whose ions really pair.", "With a U, an order of the d orbitals can distort a crystal far more than it really does."], "caution": "Some of these results are doubtful; see the notes after them.", "structure": {"cell": {"a": 6.573, "b": 7.778, "c": 7.786, "alpha": 61.94, "beta": 82.18, "gamma": 81.99}, "sites": [["Cs", "2i", 0.226, 0.6516, 0.6475], ["V", "1a", 0, 0, 0], ["I", "2i", 0.2535, 0.1421, 0.6558], ["I", "2i", 0.2525, 0.6525, 0.1409], ["Br", "2i", 0.2083, 0.1309, 0.1366]], "relaxed_in": "r²SCAN+U+rVV10 (U = 1 eV on V)", "starting_structure": "a calculated one from the Alexandria database"}, "values": {"electron_mass_mₑ": 3.6, "electron_masses_by_direction_mₑ": {"at 8° from b": 2.4, "at 14° from the normal to the bc plane": 3.0, "at 9° from the normal to the ab plane": 11}, "electron_density_of_states_mass_mₑ": 2.1, "effective_density_of_conduction_states_at_300_K_per_cm3": 7.8e+19, "conduction_bottom_at": "zone-boundary point k = (0, 0, 0.5)", "distance_to_the_next_conduction_band_of_its_spin_eV": 0.09, "distance_to_the_conduction_bottom_of_the_other_spin_eV": 1.14, "hole_mass_mₑ": 1.3, "hole_masses_by_direction_mₑ": {"along [01−1]": 0.63, "at 25° from [10−1]": 1.6, "at 10° from [111]": 11}, "hole_density_of_states_mass_mₑ": 2.3, "effective_density_of_valence_states_at_300_K_per_cm3": 8.6e+19, "valence_top_at": "near k = (−0.33, 0.2, 0.2)", "distance_to_the_next_valence_band_of_its_spin_eV": 0.08, "distance_to_the_valence_top_of_the_other_spin_eV": 0.01}, "ground_state": {"method": "r²SCAN+U+rVV10", "program": "dft", "energy_above_hull_meV_per_atom": 97, "magnetic_order": "ferromagnetic", "kind_of_order_is_decided_in_this_method": false}, "notes_on_the_results": {"notes": ["Spin–orbit coupling, which is left out, takes much of r²SCAN+U+rVV10's gap, so the real masses may be far from these, and even several times lighter.", "The gap of these bands, 0.20 eV, is well under HSE06's, 1.04, but HSE06 can overstate the gaps of such compounds, so either may be the nearer.", "The real crystal may be a metal, without these band edges.", "The remaining notes are on the crystal's structure and ground state.", "The crystal's relaxation began in space group C2/m with 9 atoms in the primitive cell, and didn't keep that symmetry.", "The magnetic order is undecided, since the lowest states are too close to rank with confidence."], "on_the_method": {"known_error": "We have no test on magnets or on bands as narrow as its electrons', whose masses depend strongly on the functional and the U, and whose real carriers often hop as small polarons."}}, "run_times": {"this_property": ["r²SCAN+U+rVV10 single point with band energies, 6 runs (9 atoms, 120 k-points, spin-polarised): from 28 s (bands at 1 k-point) to 1.7 min (bands at 320 k-points) on 16 vCPUs, summing to 5.5 min.", "BoltzTraP2, band interpolation and Boltzmann transport (9 atoms, 11 bands, 593 irreducible k-points): 10 s on 4 vCPUs (AMD EPYC).", "Together these used 89 vCPU-minutes."]}}